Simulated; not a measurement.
{"formula": "ScPtGe", "space_group": "Pnma", "property": "surface energy and work function", "of": {"face": "(1 0 0)", "termination": "half a plane of Sc, with PtGe at 1.33 Å beneath it as cut"}, "method": {"name": "r²SCAN on a slab", "program": "dft", "known_error": "In our r²SCAN tests, work functions were 0.2 eV too low on average and up to 0.7 (37 faces of 16 crystals), and five elements' mean surface energies within 21% of measurement; compounds' are untested."}, "notes": ["The surface stress is rough: in our test on one face of a metal, it went from 0.8 to 1.9 N/m with the mesh and the thickness.", "The cut leaves half of one plane on each side, and a face that ends in a whole plane can have very different values.", "The cut breaks 19.1 Sc–Ge (2.90 to 3.16 Å), 19.1 Sc–Pt (2.89 to 3.14 Å), 9.6 Sc–Sc (3.39 to 3.69 Å) and 6.4 Pt–Ge (2.66 Å) bonds per nm², for the two new faces together.", "The slab is bare and stoichiometric. A learned potential (PET-OMat) chose its cut and starting positions, from which r²SCAN relaxed it. A reconstruction may have been missed, and no other thickness was tried.", "The values leave out spin–orbit coupling."], "caution": "The crystal's structure or ground state is in some doubt; see the notes after the results.", "values": {"surface_energy_J_per_m2": 1.52, "work_function_eV": 2.82, "tensile_surface_stress_averaged_over_directions_N_per_m": 0.2, "outer_atoms_move_out_from_slab_middle_A": {"Sc": -0.42}}, "structure": {"cell": {"a": 6.64, "b": 4.219, "c": 7.435}, "sites": [["Sc", "4c", 0.0016, 0.25, 0.2038], ["Pt", "4c", 0.2943, 0.25, 0.9167], ["Ge", "4c", 0.1943, 0.25, 0.5927]], "relaxed_in": "r²SCAN", "starting_structure": "a calculated one from the Materials Project", "slab": {"atoms": 48, "thickness_A": 13.3, "surface_cell": {"a": 7.43, "b": 8.44, "gamma": 90.0}}}, "ground_state": {"method": "r²SCAN", "program": "dft", "energy_above_hull_meV_per_atom": 0, "magnetic_order": "none"}, "notes_on_the_results": {"notes": ["Another cut of this face gives 1.63 J/m², as the mean of its two sides.", "Another cut of this face gives 1.51 J/m².", "The remaining notes are on the crystal's structure and ground state.", "Learned potentials relaxed some other structures of this formula and put them higher, and DFT didn't calculate them, so one may still be lower."]}, "run_times": {"this_property": ["The learned potential PET-OMat, first guess at the structure, which DFT may not use (12 atoms): 9 s on 4 vCPUs (AMD EPYC).", "The learned potential PET-OMat, screening and relaxations of candidate slabs, 3 runs (at most 112 atoms): from 47 s (1 face) to 3.4 min (14 faces) on 16 vCPUs, summing to 5.1 min.", "r²SCAN relaxation in a fixed cell, 5 runs (cell with vacuum): from 29 s (24 atoms, 45 k-points, 6 steps) to 87 s (24 atoms, 45 k-points, 9 steps) on 16 vCPUs (AMD EPYC), summing to 5.1 min.", "r²SCAN single point, 9 runs: from 16 s (12 atoms, 1,053 k-points) to 67 s (48 atoms, 56 k-points, cell with vacuum) on 16 vCPUs (AMD EPYC), summing to 5.6 min.", "Together these used 4.2 vCPU-hours.", "These runs were for 5 cuts of its faces together."]}}